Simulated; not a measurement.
{"formula": "V3FeRu2", "space_group": "P4/mmm", "property": "magnetocrystalline anisotropy and orbital moments", "method": {"name": "r²SCAN with spin–orbit coupling, in the projected form, by second variation, summed by tetrahedra", "program": "dft", "known_error": "On 20 ferromagnetic metals in our tests, given their measured structures and orders, it had the measured easy direction for 16 and the anisotropy constant within a factor of two for 10, but another order can reverse its sign. r²SCAN has no unique form for spins that can tilt. On 60 random magnets with small cells, in the DFT code but with smearing, older PAW data and coarser k-meshes, the spin–orbit part in its multicollinear form, which we trust less, differed from the projected form's by a median of 21%, and had the other sign for 6. In the projected form, second variation came within 10% of self-consistent runs for 56 of the 58 of those that had both."}, "notes": ["The anisotropy is for 0 K, and includes the dipolar energy. We haven't tested the orbital moments against measurements.", "The remaining notes are on the crystal's structure and ground state.", "r²SCAN puts the magnetic metals Cr, Fe and Co too low in energy beside many of their compounds, so one that has been made can seem unstable, most of all where that element is among its competing phases.", "r²SCAN can give a metal moments that are too large, or that the real one lacks, and can choose the wrong order."], "values": {"anisotropy_constant_MJ_per_m3": -0.16, "anisotropy_energy_meV_per_magnetic_atom": -0.04, "easy_plane_at_right_angles_to": "c", "direction_is_clear_of_the_k_point_error": true, "spin_magnetisation_T": 0.1, "orbital_moments_μB": {"spins along c": {"V1": -0.001, "V2": -0.006, "Fe": 0.036, "Ru": 0.01}, "spins along a": {"V1": -0.005, "V2": -0.01, "Fe": 0.036, "Ru": 0.01}}}, "structure": {"cell": {"a": 2.962, "c": 8.902}, "sites": [["V", "1a", 0, 0, 0], ["V", "2g", 0, 0, 0.3418], ["Fe", "1d", 0.5, 0.5, 0.5], ["Ru", "2h", 0.5, 0.5, 0.1737]], "relaxed_in": "r²SCAN", "starting_structure": "a calculated one from the Alexandria database"}, "ground_state": {"method": "r²SCAN", "program": "dft", "energy_above_hull_meV_per_atom": 76, "magnetic_order": "ferrimagnetic"}, "notes_on_the_results": {"notes": ["In the calculated order, spins are parallel out to 4.19 Å, and opposed in all of the Fe–V1 pairs at 4.92 Å and in none of the Fe–Fe pairs at 5.92 Å. That leaves out the V atoms with smaller moments. An element's sites are numbered as they come in the structure. The real crystal's pattern can be another.", "Spin–orbit coupling is added to the collinear state by second variation. In r²SCAN the spin moments within atomic spheres are V1 −0.90, V2 −0.33, Fe 2.28, Ru 0.14 μB. The magnetic atoms are taken to be those of V1 and Fe.", "The spins lie in the plane at right angles to c. Along c they cost 0.0399 meV per magnetic atom more, so K = −0.164 MJ/m³, to within about 0.057 from the k-points and how they are summed.", "In meV per magnetic atom, the energy along a less that along c is made of −0.0180 from spin–orbit coupling in second variation with smearing, +0.0042 from removing the smearing and −0.0261 from the dipolar fields between the atoms (without a sample's shape). Half the change in each element's spin–orbit energy is V +0.0058, Fe −0.0151, Ru −0.0087. That splits what two elements cause together equally between them, and would add up to the first part if second order were exact.", "Orbital moments are means over a site's atoms, projected on orthogonalised (Löwdin) atomic orbitals, in second variation, and positive where parallel to the atom's spin.", "The anisotropy field 2|K|/M would be 4.1 T, but no field, magnetic hardness or energy product is given as a value where μ₀M is under 0.2 T.", "The dipolar part is summed over the spin density of the run without spin–orbit coupling. It leaves out each atom's field on itself, taking an atom to be all the points that lie nearest to it. With touching spheres as the atoms, it would be −0.0260 meV per magnetic atom, in place of −0.0261.", "In its projected form, r²SCAN sees the spin density only along the direction that is being tested, so a tilt of the spins away from that direction has no exchange field.", "The finest k-mesh has 3,888 points. The directions' energies are summed on it by tetrahedra, which have no smearing but converge more slowly with the k-mesh. The density, the spin and orbital moments and the elements' shares have a Gaussian smearing of 0.1 eV. The PAW data and the cutoff, of 561 eV, are the defaults of the DFT code."]}, "run_times": {"this_property": ["r²SCAN single point (6 atoms, 486 k-points, spin-polarised): 26 s on 4 vCPUs (Intel Xeon).", "NumPy and SciPy, dipolar sum over the spin density: 6 s on 4 vCPUs (Intel Xeon).", "r²SCAN single point with force-theorem magnetic anisotropy, continued from the converged state (6 atoms, 486 k-points, 3,888-point k-mesh for the non-self-consistent bands, spin-polarised): 3.4 min on 4 vCPUs (Intel Xeon).", "Together these used 16 vCPU-minutes."]}}